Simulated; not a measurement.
{"formula": "KH", "space_group": "Fm-3m", "property": "relaxed structure and ground state", "method": {"name": "PBE", "program": "dft", "in_general": "The crystal is relaxed with density functional theory in a plane-wave PAW code, using PBE, a GGA functional, with spin. DFT starts from a learned potential's guess (PET-MAD or PET-OMat) where that lies near the starting structure, and from the starting structure too where the guess goes far. A few collinear magnetic orders are tried wherever a moment survives, and the relaxation keeps the starting symmetry unless such an order lowers it. All this is at 0 K, for perfectly ordered crystals, without zero-point energy, spin–orbit coupling, a Hubbard U or long-range dispersion forces."}, "values": {"volume_Å3_per_atom": 23.12, "density_g_per_cm3": 1.44, "formation_energy_eV_per_atom": -0.201, "band_gap_eV": 3.43, "least_direct_gap_eV": 3.43, "magnetic_order": "none"}, "structure": {"cell": {"a": 5.697}, "sites": [["K", "4a", 0, 0, 0], ["H", "4b", 0.5, 0.5, 0.5]], "relaxed_in": "PBE", "starting_structure": "a measured one from the Crystallography Open Database", "before_relaxation": {"space_group": "Fm-3m", "cell": {"a": 5.7}, "sites": [["K", "4a", 0, 0, 0], ["H", "4b", 0.5, 0.5, 0.5]]}}, "measured": ["Measured at an unlisted temperature: a = 5.700 Å (Wyckoff, Crystal Structures, volume 1, 1963; COD 9008653). The relaxed volume is 0.2% smaller."], "notes_on_the_results": {"notes": ["Relaxed KH: space group Fm-3m, 2 atoms in the primitive cell, 23.12 Å³ per atom, 1.44 g/cm³", "Neighbours: K has 6 H at 2.85 Å [KH₆ octahedron]. H has 6 K at 2.85 Å.", "Formation energy: −0.201 eV per atom, from bcc K (space group Im-3m) and H₂ molecules.", "Magnetism: no moments survive from a start with parallel spins.", "Band gap (PBE): 3.43 eV, direct, at L."]}, "run_times": {"this_calculation": ["PBE single point (2 atoms, 6×6×6 k-mesh, spin-polarised): 3 s on 4 vCPUs (AMD EPYC).", "PBE relaxation, 2 runs (2 atoms): 3 s (6×6×6 k-mesh, 5 steps) and 3 s (9×9×9 k-mesh, 2 steps) on 4 vCPUs (AMD EPYC).", "PBE single point with band energies, 2 runs (2 atoms, 6×6×6 k-mesh): 3 s (bands at 11 k-points) and 4 s (bands at 53 k-points) on 4 vCPUs (Intel Xeon).", "Together these used 64 vCPU-seconds."]}}